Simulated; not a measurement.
{"formula": "Sc5Rh3", "space_group": "P6_3/mcm", "property": "plasma frequency and Fermi velocity", "method": {"name": "r²SCAN", "program": "The DFT code and BoltzTraP2 26.3.1", "known_error": "In our tests on 28 metals, its plasma frequencies missed the measured ones by 13% in the median and were mostly too high, most of all in the magnets Fe and FeSn, at 1.7 and 2.6 times the measured."}, "notes": ["BoltzTraP2 interpolated the bands from 1037 irreducible k-points. The sums over the Fermi surface are at 300 K, without spin–orbit coupling. The plasma frequency is Drude's, unscreened. All electrons are taken to have one mean free path λ, which isn't calculated. Correlations that make electrons heavier are left out."], "values": {"plasma_frequency_eV": 2.3, "rms_fermi_velocity_1e5_m_per_s": 1.95, "resistivity_times_mean_free_path_1e-16_ohm_m2": 20.6, "lowest_plasma_frequency_eV": 2.12, "highest_plasma_frequency_eV": 2.61, "resistivity_times_mean_free_path_along_best_axis_1e-16_ohm_m2": 15.1, "resistivity_times_mean_free_path_along_worst_axis_1e-16_ohm_m2": 25.3}, "structure": {"cell": {"a": 7.758, "c": 5.774}, "sites": [["Sc", "4d", "1/3", "2/3", 0], ["Sc", "6g", 0.242, 0, 0.25], ["Rh", "6g", 0.5934, 0, 0.25]], "relaxed_in": "r²SCAN", "starting_structure": "a calculated one from the Alexandria database"}, "ground_state": {"method": "r²SCAN", "program": "dft", "energy_above_hull_meV_per_atom": 42, "magnetic_order": "none"}, "notes_on_the_results": {"notes": ["The plasma frequency is 2.12 eV in the ab plane and 2.61 along c, with a root mean square of 2.30. On their own k-mesh, these sums have 1.00 states per eV and atom at the Fermi level.", "The resistivity times λ is 25.3 × 10⁻¹⁶ Ω m² in the ab plane and 15.1 along c, with a harmonic mean of 20.6."]}, "run_times": {"this_property": ["r²SCAN single point with band energies, 10 runs (16 atoms, 175 k-points): from 11 s (bands at 84 k-points) to 62 s (bands at 519 k-points) on 16 vCPUs, summing to 5.2 min.", "BoltzTraP2, band interpolation and Boltzmann transport, 5 runs (16 atoms, 9 bands): from 3 s (35 irreducible k-points) to 13 s (1,037 irreducible k-points) on 4 vCPUs (Intel Xeon), summing to 29 s.", "Together these used 86 vCPU-minutes."]}}